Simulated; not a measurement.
{"formula": "EuVO4", "space_group": "I4_1/amd", "property": "the gap and the moments in a hybrid functional", "method": {"name": "a hybrid functional, starting from the crystal as relaxed in r²SCAN", "program": "dft", "settings": {"hybrid": "r2SCANh"}, "run_in": "r²SCANh", "as_run": ["The DFT code calculated the crystal as relaxed in r²SCAN, with no atom moved and in its magnetic order, in r²SCANh, which has 10% exact exchange at every range, with the rest of exchange and correlation from r²SCAN."], "in_general": "Bands and any moments are made self-consistent in the hybrid from the ground state's magnetic order, with atoms held and without spin–orbit coupling. The less a crystal screens, the more exact exchange it needs. In our tests against 125 nonmagnetic solids' measured gaps, HSE06 was mostly nearer where PBE0 gave under 5 eV, which averaged 0.5 too wide. PBE0 was nearer above. Beyond 6.5 eV both fell short. The DFT code gives the levels and the moments, and our own scripts find the band edges among them."}, "notes": ["The DFT code calculated the crystal as relaxed in r²SCAN, with no atom moved and in its magnetic order, in r²SCANh, which has 10% exact exchange at every range, with the rest of exchange and correlation from r²SCAN."], "structure": {"origin_choice": 2, "cell": {"a": 7.247, "c": 6.36}, "sites": [["Eu", "4a", 0, 0.75, 0.125], ["V", "4b", 0, 0.25, 0.375], ["O", "16h", 0, 0.0685, 0.2036]], "relaxed_in": "r²SCAN", "starting_structure": "a calculated one from the Materials Project"}, "values": {"band_gap_by_r²SCANh_in_eV": 2.25}, "notes_on_the_results": {"notes": ["Band gap (r²SCANh): 2.25 eV, direct, at a point near k = (0, 0, 0.44). Both edges belong to the majority spin. r²SCAN's own gap is 0.50 eV, from a point near k = (0, 0, 0.72) to a point near k = (0, 0, 0.44), and its least direct gap within one spin is 0.53 eV. Here k is in the reciprocal axes of the conventional cell.", "Moments in r²SCANh: Eu 5.92 (5.93 before) μB, with a net moment of 6.00 μB per formula unit."]}, "run_times": {"this_calculation": ["r²SCANh single point (12 atoms, 45 k-points, spin-polarised): 14 s on 16 vCPUs (AMD EPYC).", "r²SCANh single point with band energies (12 atoms, 45 k-points, bands at 8 k-points, spin-polarised): 53 s on 16 vCPUs (Intel Xeon).", "Together these used 18 vCPU-minutes."]}}